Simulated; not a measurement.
{"formula": "SrY8", "space_group": "Fmmm", "property": "plasma frequency and Fermi velocity", "method": {"name": "r²SCAN", "program": "The DFT code and BoltzTraP2 26.3.1", "known_error": "In our tests on 28 metals, its plasma frequencies missed the measured ones by 13% in the median and were mostly too high, most of all in the magnets Fe and FeSn, at 1.7 and 2.6 times the measured."}, "notes": ["BoltzTraP2 interpolated the bands from 790 irreducible k-points. The sums over the Fermi surface are at 300 K, without spin–orbit coupling. The plasma frequency is Drude's, unscreened. All electrons are taken to have one mean free path λ, which isn't calculated. Correlations that make electrons heavier are left out.", "These are the figures of the magnetic order that is given, and can change much with that order.", "The remaining notes are on the crystal's structure and ground state.", "r²SCAN can give a metal moments that are too large, or that the real one lacks, and can choose the wrong order."], "structure": {"cell": {"a": 5.299, "b": 14.756, "c": 16.218}, "sites": [["Sr", "4a", 0, 0, 0], ["Y", "8h", 0, 0.3254, 0], ["Y", "8i", 0, 0, 0.3242], ["Y", "16m", 0, 0.1719, 0.1688]], "relaxed_in": "r²SCAN", "starting_structure": "a calculated one from the Alexandria database"}, "values": {"plasma_frequency_eV": 1.89, "rms_fermi_velocity_1e5_m_per_s": 2.17, "resistivity_times_mean_free_path_1e-16_ohm_m2": 32.4, "lowest_plasma_frequency_eV": 1.56, "highest_plasma_frequency_eV": 2.37, "resistivity_times_mean_free_path_along_best_axis_1e-16_ohm_m2": 22.4, "resistivity_times_mean_free_path_along_worst_axis_1e-16_ohm_m2": 42.2, "spin_polarisation_of_current_percent": 8}, "ground_state": {"method": "r²SCAN", "program": "dft", "energy_above_hull_meV_per_atom": 115, "magnetic_order": "ferromagnetic"}, "notes_on_the_results": {"notes": ["The plasma frequency is 2.37 eV along a, 1.63 along c and 1.56 along b, with a root mean square of 1.89.", "The resistivity times λ is 22.4 × 10⁻¹⁶ Ω m² along a, 41.5 along c and 42.2 along b, with a harmonic mean of 32.4.", "The mean plasma frequency is 1.39 eV for the majority spin and 1.28 eV for the minority spin, which add in squares. In these sums the two spins have 0.72 and 0.30 states per eV and atom, with root-mean-square velocities of 1.89 and 2.74 × 10⁵ m/s. With one relaxation time, the current's spin polarisation is 8%, in favour of the majority spin.", "The remaining notes are on the crystal's structure and ground state.", "The crystal's relaxation began in space group I4/mmm with 9 atoms in the primitive cell, and didn't keep that symmetry."]}, "run_times": {"this_property": ["r²SCAN single point with band energies, 7 runs (9 atoms, 320 k-points, spin-polarised): from 23 s (bands at 70 k-points) to 1.8 min (bands at 790 k-points) on 16 vCPUs, summing to 5.8 min.", "BoltzTraP2, band interpolation and Boltzmann transport, 4 runs (9 atoms, 18 bands): from 6 s (121 irreducible k-points) to 11 s (790 irreducible k-points) on 4 vCPUs (AMD EPYC), summing to 31 s.", "Together these used 96 vCPU-minutes."]}}